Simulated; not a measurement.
{"formula": "CaCoO(AsO4)", "space_group": "P2_12_12_1", "property": "band gap and magnetic moments under pressure", "method": {"name": "r²SCAN+U (U = 2.3 eV on Co), from cells of slightly less and more volume with the shape and atoms relaxed, at 0 K", "program": "dft", "known_error": "In our tests of r²SCAN on nine mostly stiff crystals without moments, the gap's dE/d ln V was on average 1.0 eV from the measured one and its dE/dP 7 meV per GPa, though a soft crystal's error per GPa can be many times that, and those tests say nothing of a magnet's slopes."}, "notes": ["The remaining notes are on the crystal's structure and ground state.", "In our tests on oxides, the gap in r²SCAN with a U missed measured ones by 0.5 eV on average, and was about as often too wide as too narrow.", "r²SCAN+U can choose the wrong magnetic order, or give one to a crystal that really has none."], "structure": {"cell": {"a": 5.807, "b": 7.59, "c": 8.901}, "sites": [["Ca", "4a", 0.0246, 0.1479, 0.1643], ["Co", "4a", 0.2453, 0.2609, 0.5053], ["As", "4a", 0.0181, 0.6093, 0.6905], ["O", "4a", 0.0065, 0.137, 0.427], ["O", "4a", 0.0105, 0.9324, 0.9267], ["O", "4a", 0.0897, 0.7751, 0.5748], ["O", "4a", 0.2376, 0.1357, 0.7202], ["O", "4a", 0.2526, 0.4126, 0.307]], "relaxed_in": "r²SCAN+U (U = 2.3 eV on Co)", "starting_structure": "a calculated one from the Alexandria database"}, "values": {"gap_slope_with_pressure_meV_per_GPa": -22.2, "gap_slope_with_log_volume_eV": 1.75, "least_direct_gap_slope_with_log_volume_eV": 1.75, "log_moment_slope_with_log_volume": 0.1, "hydrostatic_bulk_modulus_GPa": 79.0}, "ground_state": {"method": "r²SCAN+U", "program": "dft", "energy_above_hull_meV_per_atom": 47, "band_gap_eV": 1.66, "magnetic_order": "antiferromagnetic", "kind_of_order_is_decided_in_this_method": false}, "notes_on_the_results": {"notes": ["With 2% less and more volume (steps of 0.02 in ln V), and the shape and atoms relaxed, in the same magnetic order, the pressure changes by +1.69 and −1.47 GPa, which is a bulk modulus of 79.0 GPa. Each 1% of volume changes a by 0.22%, b by 0.57% and c by 0.20%.", "The r²SCAN+U gap changes by −35 meV when squeezed and by +35 meV when stretched, so dE/d ln V is 1.75 eV and dE/dP is −22.2 meV per GPa.", "The gap stays direct, so the least direct gap has nearly the same slope.", "The integral of the spin density's size, which is 0.42 μB per atom, changes by −0.20% when squeezed and by +0.19% when stretched, so d ln m/d ln V is 0.10.", "The remaining notes are on the crystal's structure and ground state.", "In r²SCAN+U, a start with all its Co switched from high to low spin relaxes to about 374 meV per switched Co above the ground state.", "In r²SCAN+U, a second search of the magnetic orders, which began from 1.8 μB on at least one Co, ends 6.6 meV per atom above the ground state. The balance between spin states depends strongly on the U, so the real crystal may be in another.", "A state with lower spins lies too close for these few starts to rule it out, so the kind of order isn't decided.", "Its competing phases had fewer starts in their searches, so one with Co may have a lower state too, which would raise the energy above the hull."]}, "run_times": {"this_property": ["r²SCAN+U relaxation in a fixed cell, 6 runs (32 atoms, 120 k-points, spin-polarised): from 4.3 min (2 steps) to 17 min (5 steps) on 16 vCPUs (Intel Xeon), summing to 55 min.", "r²SCAN+U single point with band energies, 3 runs (32 atoms, 120 k-points, spin-polarised): from 99 s (bands at 36 k-points) to 4.5 min (bands at 58 k-points) on 16 vCPUs (Intel Xeon), summing to 7.9 min.", "Together these used 17 vCPU-hours."]}}